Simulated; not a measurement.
{"formula": "Ca2Pd4Sn3Ge", "space_group": "P-4m2", "property": "optical response and colour of a metal", "method": {"name": "r²SCAN", "program": "dft", "known_error": "In our tests on 21 metals, its reflectance near 633 nm missed the measured one by 4 percentage points in the median, but by 19 to 28 in copper, TiN and AuAl₂, and in an earlier test by 38 in VN."}, "notes": ["The spectrum is that of independent particles, without local fields or spin–orbit coupling. The free electrons' damping isn't calculated, but taken as 0.1 eV. The transitions between bands are smeared by 0.1 eV, and their lifetimes, which would smooth peaks and dips, are left out.", "A reflectance is a flat surface's at normal incidence, and the colour is that of its mirror reflection in daylight. They and ε are means over polarisations. The film is free-standing and has that mean ε, and the sunlight is AM1.5G. The sphere is far smaller than the wavelength, and a value for a range is a mean over photon energy.", "The lowest plasmon is taken as the first energy at which ε₁ rises through zero with an ε₂ under 2, or under 5 if that zero is sharp. The strongest peak of energy loss can lie far higher. Over 8 eV ε₁ often grazes zero, so the plasmon can be many eV wide, and another zero could have counted. Its energy hasn't been tested against measurement."], "values": {"unscreened_plasma_energy_of_free_electrons_eV": 5.23, "least_unscreened_plasma_energy_over_polarisations_eV": 3.56, "polarisation_of_plasmon_and_onset": "across c", "lowest_plasmon_eV": 12.28, "interband_onset_eV": null, "reflectance_percent": {"450 nm": 45, "550 nm": 68, "633 nm": 74, "650 nm": 74}, "permittivity_at_633_nm": {"ε1": -12, "ε2": 9.0}, "interband_ε2": {"0.5 eV": 60, "0.75 eV": 60, "1 eV": 39, "1.25 eV": 29, "1.5 eV": 15, "2 eV": 8.1, "3 eV": 4.5, "5 eV": 7.2}, "plasmonic_quality_−ε1/ε2_at_633_nm": 1.3, "colour_CIELAB": {"L*": 86, "a*": -2, "b*": 20, "C*": 20}, "sunlight_absorbed_by_an_opaque_piece_percent": 29, "daylight_through_a_10_nm_film_percent": 47, "width_of_hyperbolic_range_eV": 0.0, "absorption_of_a_small_sphere_in_water_um2_per_um3": {"400 to 700 nm": 38, "700 to 1350 nm": 3.4}, "mean_interband_ε2_from_800_to_2500_nm": 41}, "structure": {"cell": {"a": 4.456, "c": 10.836}, "sites": [["Ca", "2g", 0, 0.5, 0.2548], ["Pd", "1a", 0, 0, 0], ["Pd", "1b", 0.5, 0.5, 0], ["Pd", "2g", 0, 0.5, 0.6276], ["Sn", "1c", 0.5, 0.5, 0.5], ["Sn", "2g", 0, 0.5, 0.8689], ["Ge", "1d", 0, 0, 0.5]], "relaxed_in": "r²SCAN", "starting_structure": "a calculated one from the Alexandria database"}, "ground_state": {"method": "r²SCAN", "program": "dft", "energy_above_hull_meV_per_atom": 45, "magnetic_order": "none"}, "notes_on_the_results": {"notes": ["The free electrons' plasma energy is 5.23 eV (5.9 across c and 3.6 along c). The plasmon is given for light polarised across c, where the crystal conducts best. That polarisation's ε₁ first rises through zero at 3.40 eV, but with an ε₂ of 5.1 that is too damped to count as a plasmon. The lowest zero that is sharp, or has little loss, is the plasmon at 12.28 eV.", "Up to 8 eV, the mean ε₂ of the transitions between bands has a local peak of 7.4 at 4.6 eV. For light polarised across c, the ε₂ of the transitions between bands is already over 1 at 0.3 eV, the lowest energy that is looked at, so no onset is given. A clear window, in which it stays under 1 just above the plasmon, is looked for only where the plasmon lies under 5 eV.", "Between 0.5 and 5 eV, a small sphere of it in water absorbs with its most prominent peak at 2.71 eV, where its cross-section for each volume is 65 μm² per μm³ and ε is −3.5 + 4.1i for the polarisation that absorbs most. The sphere's plasmon needs ε₁ near −3.5 and a small ε₂.", "From 4.53 eV to 5.01 eV, ε₁ is negative for one polarisation and positive for another, and that is the widest of several such stretches. But to count as hyperbolic it has to be larger in size than ε₂ in both, and no such range is 0.05 eV wide. Within that stretch it comes nearest at 4.70 eV, where ε is 0.99 + 7.0i across c and −1.1 + 7.8i along c."]}, "run_times": {"this_property": ["r²SCAN single point with independent-particle optics (10 atoms, 294 k-points, 147-point k-mesh for the optics, 170 bands, k·p interpolation between the k-points): 2.1 min on 4 vCPUs (AMD EPYC)."]}}